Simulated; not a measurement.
{"formula": "SrY2In2", "space_group": "P4/mbm", "property": "Bader charges", "method": {"name": "r²SCAN, with Bader's analysis of the density", "program": "our DFT code", "known_error": "In our tests on over 100 crystals, our DFT code's and VASP's mean charges of an element differed by 0.01 e in the median, and by about 0.3 e at most, in perchlorates, where our DFT code's match a calculation with all the electrons."}, "notes": ["A Bader charge is not an oxidation state: in a salt it's usually smaller, and in an alloy it also counts how the atoms share the space.", "Our own script averages the atoms' charges, and gives any maximum of the density on a bond between two like atoms of a non-metal or metalloid to those atoms.", "Electrons between the atoms, as in an electride, count as an atom's unless the density has a maximum there.", "The remaining notes are on the crystal's structure and ground state.", "r²SCAN can give a metal moments that are too large, or that the real one lacks, and can choose the wrong order."], "caution": "The crystal's structure or ground state is in some doubt; see the notes after the results.", "values": {"mean_charges_e": {"Sr": 1.1, "Y": 1.31, "In": -1.86}, "mean_basin_volumes_Å3": {"Sr": 23.6, "Y": 22.7, "In": 42.9}}, "structure": {"cell": {"a": 8.789, "c": 4.009}, "sites": [["Sr", "2a", 0, 0, 0], ["Y", "4h", 0.1728, 0.6728, 0.5], ["In", "4g", 0.3777, 0.8777, 0]], "relaxed_in": "r²SCAN", "starting_structure": "a calculated one from the Alexandria database"}, "ground_state": {"method": "r²SCAN", "program": "our DFT code", "energy_above_hull_meV_per_atom": 110, "magnetic_order": "ferromagnetic", "kind_of_order_is_decided_in_this_method": false}, "notes_on_the_results": {"notes": ["The remaining notes are on the crystal's structure and ground state.", "The magnetic order is undecided, since a rougher run with opposed spins, which are slight within the atomic spheres, ended near or below parallel spins and wasn't followed up."]}, "run_times": {"this_property": ["Our DFT code, r²SCAN single point with Bader charges (10 atoms, 288 k-points, spin-polarised): 33 s on 16 vCPUs (AMD EPYC)."]}}